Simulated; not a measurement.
{"formula": "CuP2", "space_group": "P2_1/c", "property": "relaxed structure and formation energy", "method": {"name": "r²SCAN", "program": "dft", "known_error": "On compounds other than oxides and halides in our tests, it missed measured formation enthalpies by 0.06 eV per atom and volumes by 1.6% on average. Its competing phases and elements may have used one too. Put on one zero, their energies agreed within 0.13 meV per atom in nine of ten, but about one magnetic run in fifty ended in another state."}, "notes": ["A learned potential took the relaxation's first steps, and DFT finished it. No distortion of lower symmetry was looked for, except any that an order of spins or orbitals brings, so the crystal may be unstable against one.", "The hull is built from a list of measured and predicted phases of these elements, in the same method. Most of those were relaxed by a learned potential and then loosely by DFT, which in a few left the potential's cell as it was.", "In our tests the cohesive energies of 22 transition metals missed by 0.4 eV per atom on average, and a compound carries its elements' errors in proportion.", "A label such as P1 counts that element's sites, in the structure's order.", "The formation energy is relative to fcc Cu and black P (measured enthalpies usually start from red P or else from white P, which lies higher).", "Our list of phases has no other structure of this formula, so none was compared."], "structure": {"cell": {"a": 5.769, "b": 4.793, "c": 7.506, "beta": 112.53}, "sites": [["Cu", "4e", 0.1459, 0.0398, 0.42], ["P", "4e", 0.2448, 0.7202, 0.6996], ["P", "4e", 0.4072, 0.1164, 0.0807]], "relaxed_in": "r²SCAN", "before_relaxation": {"source": "a measured one from the Crystallography Open Database", "space_group": "P2_1/c", "cell": {"a": 5.802, "b": 4.807, "c": 7.525, "beta": 112.68}, "sites": [["Cu", "4e", 0.1435, 0.0395, 0.4158], ["P", "4e", 0.2493, 0.7212, 0.6989], ["P", "4e", 0.4066, 0.1147, 0.0805]]}}, "values": {"formation_energy_eV_per_atom": -0.169, "energy_above_hull_meV_per_atom": 0, "cohesive_energy_eV_per_atom": 3.72, "band_gap_eV": 1.0, "gap_is_direct": false, "least_direct_gap_eV": 1.02, "density_g_per_cm3": 4.35, "volume_Å3_per_atom": 15.98, "magnetic_order": "none", "dimensions_of_bonding": 3, "is_polar": false, "nearest_neighbours_Å": {"P–P": 2.2, "Cu–P": 2.25}, "neighbours": {"Cu": "4 P at 2.25 to 2.48 Å and 1 Cu at 2.44 Å [CuP₄, with angles of 96 to 120°; 1 more P at 3.28 Å]", "P1": "2 P at 2.20 and 2.22 Å and 3 Cu (1 at 2.31, 1 at 2.38 and 1 at 2.48 Å)", "P2": "3 P (2 at 2.20 and 1 at 2.22 Å) and 1 Cu at 2.25 Å"}, "lowest_mixture_of_other_formulas": [{"formula": "Cu2P7", "space_group": "C2/m", "share_of_atoms": 0.75, "formation_energy_eV_per_atom": -0.154, "structure_is_from": "the Materials Project"}, {"formula": "Cu2P", "space_group": "Fm-3m", "share_of_atoms": 0.25, "formation_energy_eV_per_atom": -0.123, "structure_is_from": "Alexandria"}], "energy_above_that_mixture_meV_per_atom": -23}, "measured": ["Measured at an unlisted temperature: a = 5.802 Å, b = 4.807 Å, c = 7.525 Å and β = 112.68° (Acta Chemica Scandinavica 19, 229, 1965; COD 1541349). The relaxed volume is 1.0% smaller. In the measured cell, the relaxed fractional coordinates put every atom within 0.03 Å of its measured place.", "The measured band gap is 1.55 eV, at room temperature, by optical absorption, on a single crystal, taken here to be of the form with space group P2_1/c (Wold, Report AD-A067595, 1979).", "The measured electronic permittivity is 10.5 ± 1, at room temperature, by spectroscopic ellipsometry, on a polycrystalline film (Crovetto et al., Journal of the American Chemical Society, 2022).", "A measured gap includes the effects of vibrations and of spin–orbit coupling, which usually narrow it, and an optical one is lower again by the exciton's binding. Where the gap is indirect, a value that isn't said to be direct or indirect may be the lowest direct gap.", "Measured: band gap 1.51 eV (optical absorption edge at room temperature).", "Measured: density 4.2 g/cm³ (CuP2 type, 298 K).", "Measured: formation enthalpy -29 kcal/mol, or -0.419 eV/atom (298 K).", "Measured: formation enthalpy -29 kcal/mol (298 K).", "Measured: volume 16.14 Å³/atom (diffraction)."], "notes_on_the_results": {"notes": ["Through its 4 P, Cu shares an edge with 1 Cu, and corners with 4 Cu (Cu–P–Cu 94 to 154°).", "The relaxed crystal is itself among the listed phases, one from the Materials Project, and the Materials Project or the COD lists a sample in its space group.", "No moments survive from a start with parallel spins.", "The band gap is indirect, from a point near k = (0.02, 0, −0.23) to a point near k = (0.07, 0, 0.19). At their nearest, the two edges' k-points lie 0.10 Å⁻¹ apart. The least direct gap lies at a point near k = (0, 0, 0.19). Here k is in the reciprocal axes of the conventional cell.", "At its size, the gap in r²SCAN is typically 20 to 40% too narrow, by our tests, and can be under half the real one."]}, "run_times": {"relaxation_and_ground_state": ["r²SCAN single point, 2 runs (12 atoms): 10 s (48 k-points, spin-polarised) and 15 s (200 k-points) on 4 vCPUs (Intel Xeon).", "r²SCAN relaxation (12 atoms, 48 k-points, 6 steps): 10 s on 4 vCPUs (Intel Xeon).", "r²SCAN single point with band energies (12 atoms, 48 k-points, bands at 121 k-points): 6 s on 16 vCPUs (Intel Xeon).", "r²SCAN single point with band energies, 2 runs (12 atoms, 48 k-points): 9 s (bands at 41 k-points) and 10 s (bands at 46 k-points) on 4 vCPUs (Intel Xeon).", "Together these used 5.2 vCPU-minutes."]}}